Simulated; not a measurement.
{"formula": "MgSiO3", "space_group": "Pbcn", "property": "Seebeck coefficient against doping and temperature", "of": {"carriers": "holes"}, "method": {"name": "Boltzmann equation at a constant relaxation time, on r²SCAN's bands with spin–orbit coupling", "program": "The DFT code and BoltzTraP2 26.3.1", "known_error": "In our only tests with gaps over 1 eV in r²SCAN, on three oxides and TiCoSb, whose gaps reach 2.2 eV, it fell short of all 14 measured coefficients, typically by a third. Our checks add no k-points between the lines that a note describes, so a value can occasionally be off by several times what they show, above all where many bands cross near an edge, as in a supercell."}, "notes": ["Each mass is that of one parabolic band with as many holes and the same conductivity or Seebeck coefficient.", "The values without an axis are for grains of all orientations side by side.", "While one sign of carrier conducts, the coefficient depends on how the relaxation time changes with energy, and not on its length. The second set of values has scattering in proportion to the density of states, which in doped crystals missed measurements by more, nearly always falling short, and sometimes had the wrong sign.", "Doping only moves the Fermi level in the static crystal's bands, which is crude at 10²¹ per cm³. Phonon drag and polarons are left out, and whether the crystal can be so doped or so heated isn't calculated.", "The remaining notes are on the crystal's structure and ground state.", "A real form can lie above another if it is made at high pressure or temperature. DFT can also misrank two forms, as r²SCAN puts rutile above anatase, and hcp Co above bcc.", "The gap in r²SCAN is typically 20 to 30% too narrow, by our tests."], "caution": "Some of these results are doubtful; see the notes after them.", "values": {"net_doping_per_cm3": [1e+18, 1e+19, 1e+20, 1e+21], "seebeck_coefficient_microvolt_per_K": {"300 K": [698, 499, 303, 121], "600 K": [761, 562, 364, 166], "900 K": [791, 592, 394, 194]}, "seebeck_coefficient_with_scattering_by_density_of_states_microvolt_per_K": {"300 K": [652, 454, 259, 98], "600 K": [738, 540, 343, 153], "900 K": [773, 575, 376, 179]}, "seebeck_coefficient_by_axis_microvolt_per_K": {"a": {"300 K": [659, 460, 262, 63], "600 K": [724, 526, 328, 136], "900 K": [791, 593, 396, 211]}, "b": {"300 K": [730, 532, 335, 144], "600 K": [783, 584, 386, 186], "900 K": [817, 619, 420, 222]}, "c": {"300 K": [704, 506, 310, 129], "600 K": [764, 566, 367, 168], "900 K": [786, 588, 389, 188]}}, "conductivity_over_relaxation_time_1e18_per_ohm_m_s": {"300 K": [0.0061, 0.061, 0.6, 5.0], "600 K": [0.0044, 0.044, 0.44, 3.9], "900 K": [0.0034, 0.034, 0.34, 3.1]}, "conductivity_over_relaxation_time_by_axis_1e18_per_ohm_m_s": {"a": {"300 K": [0.0034, 0.034, 0.33, 2.1], "600 K": [0.0018, 0.018, 0.17, 1.3], "900 K": [0.0012, 0.012, 0.12, 1.0]}, "b": {"300 K": [0.0015, 0.015, 0.15, 1.5], "600 K": [0.0013, 0.013, 0.13, 1.3], "900 K": [0.0012, 0.012, 0.11, 1.1]}, "c": {"300 K": [0.013, 0.13, 1.3, 11], "600 K": [0.01, 0.1, 1.0, 9.1], "900 K": [0.0078, 0.078, 0.77, 7.1]}}, "fermi_level_below_the_valence_band_top_eV": {"300 K": [-0.15, -0.09, -0.03, 0.05], "600 K": [-0.36, -0.24, -0.12, 0.02], "900 K": [-0.58, -0.4, -0.22, -0.03]}, "conductivity_mass_in_electron_masses": {"300 K": [4.6, 4.6, 4.7, 5.6], "600 K": [6.4, 6.4, 6.5, 7.2], "900 K": [8.3, 8.3, 8.4, 9.2]}, "seebeck_mass_in_electron_masses": {"300 K": [4.9, 4.9, 4.8, 4.6], "600 K": [4.0, 4.0, 3.9, 3.6], "900 K": [3.3, 3.3, 3.3, 3.1]}, "highest_power_factor_over_relaxation_time_1e10_W_per_m_K2_s": {"300 K": 8.2, "600 K": 11, "900 K": 12}, "doping_at_that_power_factor_per_cm3": {"300 K": 5e+20, "600 K": 8e+20, "900 K": 1e+21}, "seebeck_coefficient_at_that_power_factor_microvolt_per_K": {"300 K": 170, "600 K": 190, "900 K": 194}, "gap_of_these_bands_eV": 5.54}, "structure": {"cell": {"a": 9.264, "b": 8.726, "c": 5.318}, "sites": [["Mg", "4c", 0, 0.0962, 0.25], ["Mg", "4c", 0, 0.7372, 0.25], ["Si", "8d", 0.2078, 0.4088, 0.0663], ["O", "8d", 0.1181, 0.0939, 0.5783], ["O", "8d", 0.123, 0.2502, 0.0696], ["O", "8d", 0.1505, 0.4753, 0.79]], "relaxed_in": "r²SCAN", "starting_structure": "a measured one from the Crystallography Open Database"}, "ground_state": {"method": "r²SCAN", "program": "dft", "energy_above_hull_meV_per_atom": 6, "magnetic_order": "none"}, "notes_on_the_results": {"notes": ["The bands have a gap of 5.54 eV, against a gap of 5.54 eV without spin–orbit coupling.", "Within 0.3 eV of their top, the valence bands have maxima at Γ (one valley), at the zone-boundary point k = (0, 0.5, 0) (one valley, 0.03 eV lower), at the zone-boundary point k = (0, 0, 0.5) (one valley, 0.23 eV lower) and at a point near k = (0, 0, 0.31) (2 valleys, 0.28 eV lower). Here k is in the reciprocal axes of the conventional cell. Valleys with a barrier of under 15 meV between them count as one. Where two bands cross, the interpolation can make the crossing look like a valley.", "The sums count the calculated bands' states within 1.2 eV of the band edges, with BoltzTraP2's limit on the Fermi function's argument (fd._FD_XMAX) set to 60. For the second set, our script finds the mean squared velocity at each energy in bins of 0.005 meV, on up to eight randomly shifted k-meshes.", "BoltzTraP2 interpolated the bands from 246 k-points that symmetry leaves distinct, and misses further points near the edges by about 1 meV. The crystal's lattice planes lie up to 9.3 Å apart, so each k-point near a band edge was put on a line of 12 across the zone, at right angles to those planes. As a check, the sums were repeated with lines of half as many, and with a Fourier series that is smoother from one line to the next, each time with other random shifts. That changes the given tables of Seebeck coefficients and conductivities by 5% or less, with a coefficient's size taken as at least 86 μV/K and at most 500.", "The highest power factor is sought among the dopings of 10¹⁷ to 10²¹ per cm³ that give the coefficient the carriers' own sign, and leave the Fermi level within 0.5 eV of the gap. At 900 K it is still rising at one of those limits.", "The remaining notes are on the crystal's structure and ground state.", "The crystal lies 6 meV per atom above another structure of this formula, a measured one (COD 1548551) in space group P2_1/c."]}, "run_times": {"this_property": ["r²SCAN+SOC single point with band energies, 3 runs (40 atoms, 24 k-points): from 34 s (bands at 24 k-points) to 54 s (bands at 53 k-points) on 16 vCPUs (AMD EPYC), summing to 2.1 min.", "r²SCAN+SOC single point with band energies, 2 runs (40 atoms, 24 k-points, bands at 85 k-points): 78 to 93 s each on 16 vCPUs (Intel Xeon).", "BoltzTraP2, band interpolation and Boltzmann transport, 3 runs (40 atoms, 22 bands): from 22 s (246 irreducible k-points) to 27 s (175 irreducible k-points) on 4 vCPUs (AMD EPYC), summing to 75 s.", "BoltzTraP2, band interpolation and search for valleys (40 atoms, 22 bands, 82 irreducible k-points): 2 s on 4 vCPUs (Intel Xeon).", "Together these used 84 vCPU-minutes."]}}